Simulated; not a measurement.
{"formula": "Mn6RhPt", "space_group": "P4/mmm", "property": "optical response and colour of a metal", "method": {"name": "r²SCAN", "program": "dft", "known_error": "In our tests on 21 metals, its reflectance near 633 nm missed the measured one by 4 percentage points in the median, but by 19 to 28 in copper, TiN and AuAl₂, and in an earlier test by 38 in VN."}, "notes": ["The spectrum is that of independent particles, without local fields or spin–orbit coupling. The free electrons' damping isn't calculated, but taken as 0.1 eV. The transitions between bands are smeared by 0.1 eV, and their lifetimes, which would smooth peaks and dips, are left out.", "A reflectance is a flat surface's at normal incidence, and the colour is that of its mirror reflection in daylight. They and ε are means over polarisations. The film is free-standing and has that mean ε, and the sunlight is AM1.5G. The sphere is far smaller than the wavelength, and a value for a range is a mean over photon energy.", "These are the figures of the magnetic order that is given, and can change much with that order. The plasma energy and colour can be far off if the moments are false. Its magnetic order, with its orbitals, has less symmetry than the structure, and so adds to any difference between polarisations. Domains, or warmth, would average that part out.", "The lowest plasmon is taken as the first energy at which ε₁ rises through zero with an ε₂ under 2, or under 5 if that zero is sharp. The strongest peak of energy loss can lie far higher. Over 8 eV ε₁ often grazes zero, so the plasmon can be many eV wide, and another zero could have counted. Its energy hasn't been tested against measurement.", "The remaining notes are on the crystal's structure and ground state.", "r²SCAN can give a metal moments that are too large, or that the real one lacks, and can choose the wrong order.", "r²SCAN's large moments on Mn made several metals' volumes over 5% too large in our tests."], "caution": "The crystal's structure or ground state is in some doubt; see the notes after the results.", "structure": {"cell": {"a": 3.842, "c": 7.692}, "sites": [["Mn", "1a", 0, 0, 0], ["Mn", "1b", 0, 0, 0.5], ["Mn", "4i", 0, 0.5, 0.2472], ["Rh", "1c", 0.5, 0.5, 0], ["Pt", "1d", 0.5, 0.5, 0.5]], "relaxed_in": "r²SCAN", "starting_structure": "a calculated one from the Materials Project"}, "values": {"unscreened_plasma_energy_of_free_electrons_eV": 3.68, "polarisation_of_plasmon_and_onset": "across c", "lowest_plasmon_eV": 10.84, "interband_onset_eV": null, "reflectance_percent": {"450 nm": 55, "550 nm": 60, "633 nm": 61, "650 nm": 62}, "permittivity_at_633_nm": {"ε1": -1.3, "ε2": 31}, "interband_ε2": {"0.5 eV": 16, "0.75 eV": 19, "1 eV": 25, "1.25 eV": 30, "1.5 eV": 38, "2 eV": 29, "3 eV": 16, "5 eV": 8.9}, "plasmonic_quality_−ε1/ε2_at_633_nm": 0.04, "colour_CIELAB": {"L*": 82, "a*": -1, "b*": 4, "C*": 4}, "sunlight_absorbed_by_an_opaque_piece_percent": 42, "daylight_through_a_10_nm_film_percent": 16, "width_of_hyperbolic_range_eV": null, "absorption_of_a_small_sphere_in_water_um2_per_um3": {"400 to 700 nm": 12, "700 to 1350 nm": 2.9}, "mean_interband_ε2_from_800_to_2500_nm": 25}, "ground_state": {"method": "r²SCAN", "program": "dft", "energy_above_hull_meV_per_atom": 14, "magnetic_order": "ferrimagnetic"}, "notes_on_the_results": {"notes": ["The free electrons' plasma energy is 3.68 eV (4.0 across c and 3.0 along c). The plasmon is given for light polarised across c, where the crystal conducts best. That polarisation's ε₁ first rises through zero at 0.66 eV, but with an ε₂ of 19 that is too damped to count as a plasmon. The lowest zero that is sharp, or has little loss, is the plasmon at 10.84 eV.", "Up to 8 eV, the mean ε₂ of the transitions between bands has a local peak of 43 at 1.6 eV. For light polarised across c, the ε₂ of the transitions between bands is already over 1 at 0.3 eV, the lowest energy that is looked at, so no onset is given. A clear window, in which it stays under 1 just above the plasmon, is looked for only where the plasmon lies under 5 eV.", "At 633 nm, by axis, ε is −1.7 + 30i across c and −0.44 + 32i along c.", "The absorption of a small sphere of it in water has no strong, clear peak between 0.5 and 5 eV, but rises to 61 μm² per μm³ by 5 eV. The sphere's plasmon needs ε₁ near −3.5 and a small ε₂.", "From 1.70 eV to 2.28 eV, ε₁ is negative for one polarisation and positive for another, and that is the widest of several such stretches. But to count as hyperbolic it has to be larger in size than ε₂ in both, and no such range is 0.05 eV wide. Within that stretch it comes nearest at 1.79 eV, where ε is 0.24 + 37i across c and 2.6 + 39i along c.", "The order of its spins splits polarisations that the structure makes alike, so its contrast between polarisations and any hyperbolic range may owe something to that order, and aren't given as values.", "The remaining notes are on the crystal's structure and ground state.", "A non-collinear magnetic order, of which none was calculated, is likely to be lower.", "In its magnetic order, a distortion strains the crystal by up to 0.3%, which is averaged out in the structure that is given."]}, "run_times": {"this_property": ["r²SCAN single point with independent-particle optics (8 atoms, 800 k-points, 400-point k-mesh for the optics, 144 bands, k·p interpolation between the k-points, spin-polarised): 4.2 min on 4 vCPUs (Intel Xeon 6975P-C)."]}}